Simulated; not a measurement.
{"formula": "PdSeS", "space_group": "P3m1", "property": "Bader charges", "method": {"name": "r²SCAN+rVV10, with Bader's analysis of the density", "program": "our DFT code", "known_error": "In our tests on over 100 crystals, our DFT code's and VASP's mean charges of an element differed by 0.01 e in the median, and by about 0.3 e at most, in perchlorates, where our DFT code's match a calculation with all the electrons."}, "notes": ["A Bader charge is not an oxidation state: in a salt it's usually smaller, and in an alloy it also counts how the atoms share the space.", "Our own script averages the atoms' charges, and gives any maximum of the density on a bond between two like atoms of a non-metal or metalloid to those atoms.", "Electrons between the atoms, as in an electride, count as an atom's unless the density has a maximum there."], "caution": "The crystal's structure or ground state is in some doubt; see the notes after the results.", "structure": {"cell": {"a": 3.657, "c": 4.802}, "sites": [["Pd", "1a", 0, 0, 0], ["Se", "1b", "1/3", "2/3", 0.2763], ["S", "1c", "2/3", "1/3", 0.7498]], "relaxed_in": "r²SCAN+rVV10", "starting_structure": "a calculated one from the Alexandria database"}, "values": {"mean_charges_e": {"Pd": 0.41, "Se": -0.04, "S": -0.37}, "mean_basin_volumes_Å3": {"Pd": 15.0, "Se": 21.0, "S": 19.6}}, "ground_state": {"method": "r²SCAN+rVV10", "program": "our DFT code", "energy_above_hull_meV_per_atom": 51, "magnetic_order": "none"}, "notes_on_the_results": {"notes": ["The remaining notes are on the crystal's structure and ground state.", "Another structure of this formula, one from the Materials Project in space group P2_12_12_1, lies 37 meV per atom below the crystal."]}, "run_times": {"this_property": ["Our DFT code, r²SCAN+rVV10 single point with Bader charges (3 atoms, 3,888 k-points): 32 s on 4 vCPUs (Intel Xeon)."]}}